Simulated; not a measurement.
{"material": "amorphous C₅₈H₄₂ at 1.526 g/cm³", "nominal_atomic_percent": {"C": 58.0, "H": 42.0}, "how_its_cells_were_made": "Learned potentials (NEPs) cooled 6 melts of about 143 atoms (starting temperature 4000 K) at 8.8 K/ps, at the stated density. Of several coolings of each, the amorphous one of lowest energy was annealed by the learned potential PET-MAD. The amorphous ones were 6 from NEP89. VASP, in r²SCAN+rVV10 without spin, then relaxed each glass's atoms at 0 K. Springs hindered gas molecules from forming while it was hot. The density is an input. So fast a quench leaves far more dangling bonds than a real film has, and the composition may really crystallise or unmix.", "cell": "Number 3 of 5. One cell's values scatter about the glass's.", "atoms_in_the_cell": {"C": 83, "H": 60}, "structure": {"method": "A learned potential's quench, last relaxed in r²SCAN+rVV10 by our DFT code.", "cubic_cell_side_angstrom": 10.479, "positions_angstrom": {"C": [[3.01, 10.06, 8.92], [3.4, 0.89, 9.12], [5.26, 9.93, 0.81], [7.11, 0.54, 9.82], [7.92, 9.88, 7.86], [0.43, 9.78, 1.38], [2.74, 5.02, 10.01], [7.42, 2.9, 10.04], [7.64, 4.01, 4.3], [2.74, 5.53, 0.86], [6.23, 8.85, 9.25], [2.61, 9.42, 7.73], [7.84, 7.24, 6.3], [3.17, 6.89, 4.91], [5.63, 0.89, 4.33], [9.73, 5.62, 3.17], [0.58, 0.92, 5.32], [6.24, 9.92, 10.11], [2.39, 7.29, 2.56], [4.38, 0.68, 0.91], [3.51, 1.85, 7.99], [7.0, 7.63, 7.27], [6.67, 0.23, 5.18], [4.32, 4.78, 5.44], [9.06, 7.65, 10.29], [9.12, 7.86, 5.85], [3.0, 6.43, 3.51], [4.84, 1.54, 7.26], [10.46, 3.15, 7.07], [0.09, 6.65, 8.61], [6.69, 8.74, 2.61], [3.24, 4.66, 1.85], [10.39, 0.73, 6.66], [8.68, 5.36, 9.58], [1.43, 9.08, 4.18], [9.04, 4.21, 8.8], [6.97, 1.72, 0.07], [9.43, 6.57, 9.49], [4.37, 2.97, 3.82], [3.56, 3.29, 8.45], [3.07, 3.72, 9.73], [8.1, 7.55, 0.8], [1.78, 8.29, 7.67], [3.71, 1.41, 10.41], [3.37, 2.77, 0.26], [4.05, 4.28, 4.13], [9.87, 1.8, 7.36], [4.95, 2.5, 6.12], [0.89, 3.3, 6.08], [3.43, 5.14, 3.16], [8.69, 3.32, 3.5], [5.85, 9.85, 2.23], [1.38, 2.22, 5.22], [0.2, 0.22, 0.19], [7.62, 3.97, 5.63], [4.31, 4.15, 7.75], [5.02, 2.07, 4.75], [8.41, 2.94, 9.02], [0.16, 2.22, 1.69], [1.31, 10.42, 4.44], [1.95, 8.63, 2.92], [7.98, 0.54, 8.67], [6.33, 7.88, 3.56], [9.41, 4.27, 2.54], [4.52, 1.21, 2.18], [3.54, 3.3, 1.55], [0.22, 3.68, 1.98], [4.67, 3.8, 6.42], [7.59, 5.34, 10.46], [5.38, 0.41, 3.0], [0.94, 7.8, 8.65], [2.32, 6.82, 1.23], [7.07, 8.8, 8.12], [6.75, 4.13, 0.06], [7.33, 6.39, 0.84], [10.1, 4.33, 7.89], [4.09, 2.48, 2.54], [8.79, 1.73, 8.37], [0.35, 5.53, 7.81], [1.88, 9.61, 1.8], [8.0, 8.61, 1.86], [0.33, 1.68, 0.49], [4.0, 6.06, 5.78]], "H": [[8.45, 9.87, 6.93], [7.55, 0.03, 4.56], [5.85, 4.28, 9.9], [5.39, 7.99, 4.09], [4.17, 6.44, 6.77], [6.89, 4.49, 6.23], [1.01, 3.88, 2.71], [8.84, 6.15, 3.49], [1.25, 5.56, 7.2], [8.27, 9.58, 1.43], [2.48, 9.26, 0.97], [6.96, 7.05, 3.85], [1.06, 8.35, 4.89], [5.65, 1.66, 7.98], [2.67, 1.71, 7.31], [2.91, 9.85, 6.77], [6.37, 9.75, 5.59], [10.36, 5.47, 4.06], [8.26, 2.49, 2.92], [10.16, 1.09, 4.68], [9.68, 8.27, 6.69], [6.98, 0.89, 5.99], [9.66, 0.06, 10.29], [0.84, 8.41, 9.54], [10.16, 10.2, 6.96], [2.16, 6.86, 5.36], [0.54, 2.33, 10.12], [0.5, 4.23, 1.07], [1.71, 7.81, 6.7], [6.16, 6.97, 7.48], [5.55, 8.02, 9.43], [2.91, 9.44, 9.81], [0.06, 8.78, 1.16], [10.33, 10.12, 2.24], [2.44, 2.03, 5.44], [8.77, 8.38, 2.6], [7.59, 6.31, 5.8], [4.46, 5.15, 8.14], [8.73, 4.45, 1.7], [1.88, 7.43, 0.46], [6.52, 6.29, 1.56], [4.66, 9.02, 0.69], [9.74, 7.11, 5.36], [8.34, 3.37, 6.16], [1.8, 0.55, 3.68], [9.53, 8.6, 10.12], [4.85, 0.5, 6.93], [6.36, 3.98, 1.07], [6.9, 4.6, 3.76], [10.28, 6.25, 2.47], [9.41, 2.89, 4.2], [2.54, 5.71, 9.19], [1.34, 4.27, 5.91], [6.35, 1.75, 0.95], [0.85, 10.45, 9.84], [8.96, 8.67, 5.13], [3.44, 7.95, 4.96], [2.3, 0.1, 2.08], [1.39, 2.54, 4.18], [10.43, 1.58, 2.54]]}}, "density": {"method": "It's an input.", "g_per_cm3": 1.53}, "pressure": {"method": "The static pressure at that density, in r²SCAN+rVV10 by our DFT code.", "known_error": "It was within 1.5 GPa of VASP's in 19 films. It depends on the quench, and isn't a prediction of a deposited film's stress.", "gpa": 2.2}, "thermal_conductivity": {"method": "Calculated by the harmonic theory of Allen and Feldman, in r²SCAN+rVV10 without spin, by our plane-wave PAW DFT code. That relaxed the cell's atoms again at its volume, to 0.003 eV/Å, and found its force constants by perturbation theory, at 500 eV and the k-point (¼, ¼, ¼). They were interpolated to 4×4×4 wavevectors. The long-ranged forces of the Born charges are left out in this cell, where the filled and empty levels at that k-point, which may be a defect's, lie within 0.5 eV, and the levels there are smeared by 0.05 eV. A mode's diffusivity sums its couplings to the others by the heat flux, and we gave that sum's delta function a Gaussian's standard deviation of 2.4 meV, which is four spacings of the lower half of the modes. The modes have Bose–Einstein statistics, and the structure is frozen at every temperature. Anharmonicity, the long free paths of sound waves, any electrons' heat and a film's interfaces are left out.", "known_error": "It failed its check, and can read far too low. For 17 films of silicon nitride, silicon and carbon at room temperature, it gave a median 0.7 of the measured value, and 0.4 to 1.0 for eight in ten. It told them apart no better than one constant does. Hydrogenated silicon came out at a third of the measured value, and a bulk diamond-like carbon at under a tenth. Three carbon films read 0.8 to 1.5 at room temperature, and 0.4 to 0.9 at 100 K.", "at_300_k_w_per_m_k": 0.824, "along_x_y_and_z_at_300_k_w_per_m_k": [0.404, 1.08, 0.987], "by_temperature_w_per_m_k": {"100 K": 0.345, "150 K": 0.497, "200 K": 0.625, "250 K": 0.734, "300 K": 0.824, "400 K": 0.962, "500 K": 1.06, "600 K": 1.13}}, "notes_on_the_results": {"remarks": ["At this density 1 of the 6 melts ended with a large hole, or with no network that runs through the cell in all three directions, and is left out.", "The cells together hold free molecules, which a real film might lose: 1 C2H6, 1 C4H8."]}, "run_times": ["r²SCAN+rVV10 relaxation, perturbation theory and Allen–Feldman sums in our DFT code (143 atoms): 619 s on 16 vCPUs (AMD EPYC)."]}